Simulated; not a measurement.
{"formula": "Sr2CoNbO6", "space_group": "Fm-3m", "property": "magnetic ground state among collinear orders", "method": {"name": "r²SCAN+U (U = 2.3 eV on Co)", "program": "dft", "known_error": "On oxides and halides with a U in our tests, it told rightly whether a magnet has a net moment or is an antiferromagnet in 158 of 184, missed measured ordered moments by 0.3 μB on average, and gave an order to 10 of 11 that really have none. Its competing phases and elements may have used any of our builds. Put on one zero, their energies agreed within 0.13 meV per atom in nine of ten, but about one magnetic run in fifty ended in another state."}, "notes": ["In a compound of low-spin Fe, Co or Ni without moments, the gap in r²SCAN+U can be too wide as well as too narrow."], "structure": {"cell": {"a": 7.771}, "sites": [["Sr", "8c", 0.25, 0.25, 0.25], ["Co", "4a", 0, 0, 0], ["Nb", "4b", 0.5, 0.5, 0.5], ["O", "24e", 0.2462, 0, 0]], "relaxed_in": "r²SCAN+U (U = 2.3 eV on Co)", "starting_structure": "a calculated one from the Materials Project"}, "values": {"magnetic_order": "none", "kind_of_order_is_decided_in_this_method": true, "net_moment_μB_per_formula_unit": 0.0}, "ground_state": {"method": "r²SCAN+U", "program": "dft", "energy_above_hull_meV_per_atom": 0}, "notes_on_the_results": {"notes": ["The crystal's relaxation began in space group P1 with 40 atoms in the primitive cell, and ended within 0.03 Å of the higher symmetry of space group Fm-3m.", "This is the lowest state found from six collinear starts. With the two compared states relaxed and with the full k-points, this state lies 233 meV per Co below parallel spins. Of the final runs with clear moments, the lowest is antiferromagnetic, with moments of up to 3.0 μB, and lies 197 meV per Co above the ground state.", "A run that starts from free atoms' orbitals, with high parallel spins, ends instead in another insulating state with moments of 3.0 μB. That lies 54 meV per atom above the lowest state that a search of the orbitals finds, with both on a starting guess that a learned potential had relaxed and DFT hadn't."]}}